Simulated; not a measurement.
{"formula": "Ba2SrMoO6", "space_group": "C2/m", "property": "surface energy and band edges", "of": {"face": "(1 1 -1)", "terminations": ["O, with 2 Ba at 0.25 Å beneath it as cut", "O, with SrMoO2 at 0.31 Å beneath it as cut"]}, "method": {"name": "r²SCAN on a slab, with HSE06 for the band edges that are marked so", "program": "dft", "known_error": "In our tests on ten faces, ionisation energies were on average 0.4 eV off in HSE06 and 0.8 in r²SCAN, and up to 1.1 and 1.7 too low (MgO), and seven faces' affinities 0.3 and 0.4 eV off on average, and up to 0.9 and 1.2; the surface energy is untested."}, "notes": ["The band edges are the crystal's own, and leave out the face's states in the gap, which either side may hold.", "The cut breaks 16.3 Ba–O (2.69 to 3.25 Å), 2.7 Mo–O (1.93 Å) and 2.7 Sr–O (2.43 Å) bonds per nm², besides 5.4 Ba–O (3.38 to 3.48 Å) contacts, for the two new faces together.", "The slab's two sides differ, so its energy and stress are their means, and any pair of numbers is in the order of the terminations.", "The slab is bare and stoichiometric. A learned potential (PET-OMat) chose its cut and starting positions, from which r²SCAN relaxed it, with its middle held. A reconstruction may have been missed.", "The remaining notes are on the crystal's structure and ground state.", "The gap in r²SCAN is typically 20 to 30% too narrow, by our tests."], "structure": {"cell": {"a": 10.422, "b": 6.023, "c": 6.133, "beta": 124.99}, "sites": [["Ba", "4i", 0.2476, 0, 0.7404], ["Sr", "2a", 0, 0, 0], ["Mo", "2d", 0, 0.5, 0.5], ["O", "4i", 0.2818, 0, 0.209], ["O", "8j", 0.0407, 0.2747, 0.3238]], "relaxed_in": "r²SCAN", "starting_structure": "a calculated one from the Alexandria database", "slab": {"atoms": 50, "thickness_A": 21.5, "surface_cell": {"a": 6.02, "b": 6.1, "gamma": 90.4}}}, "values": {"mean_surface_energy_J_per_m2": 0.78, "ionisation_energy_eV": [4.29, 5.45], "electron_affinity_eV": [1.72, 2.88], "ionisation_energy_hse06_eV": [4.95, 6.15], "electron_affinity_hse06_eV": [1.42, 2.61], "filled_surface_states_above_valence_top_eV": 0.42, "mean_tensile_surface_stress_averaged_over_directions_N_per_m": 1.0, "outer_atoms_move_out_from_slab_middle_A": [{"O": -0.03}, {"O": 0.41}]}, "ground_state": {"method": "r²SCAN", "program": "dft", "energy_above_hull_meV_per_atom": 0, "magnetic_order": "none"}, "run_times": {"this_property": ["The learned potential PET-OMat, first guess at the structure, which DFT may not use (10 atoms): 7 s on 4 vCPUs (AMD EPYC).", "The learned potential PET-OMat, screening and relaxations of candidate slabs, 4 runs (at most 128 atoms): from 85 s (1 face) to 9.1 min (12 faces) on 16 vCPUs (AMD EPYC), summing to 15 min.", "r²SCAN relaxation in a fixed cell, 6 runs (cell with vacuum): from 23 s (30 atoms, 9 k-points, 7 steps) to 56 s (80 atoms, 6 k-points, 7 steps) on 16 vCPUs (AMD EPYC), summing to 3.6 min.", "r²SCAN single point, 8 runs (cell with vacuum): from 21 s (40 atoms, 12 k-points) to 64 s (80 atoms, 8 k-points) on 16 vCPUs (AMD EPYC), summing to 4.8 min.", "r²SCAN single point, 5 runs: from 13 s (10 atoms, 96 k-points) to 32 s (40 atoms, 4 k-points, cell with vacuum) on 4 vCPUs (AMD EPYC), summing to 98 s.", "r²SCAN single point with band energies, 3 runs (cell with vacuum): from 53 s (50 atoms, 16 k-points, bands at 20 k-points) to 77 s (80 atoms, 8 k-points, bands at 17 k-points) on 16 vCPUs (AMD EPYC), summing to 3.1 min.", "r²SCAN single point with band energies, 2 runs (10 atoms, bands at 1 k-point): 8 s (4×4×4 k-mesh) and 8 s (48 k-points) on 4 vCPUs (AMD EPYC).", "HSE06 single point with band energies (10 atoms, 4×4×4 k-mesh, bands at 1 k-point): 17 s on 16 vCPUs (AMD EPYC).", "HSE06 single point, 2 runs (4 k-points, cell with vacuum): 25 s (30 atoms) and 44 s (40 atoms) on 16 vCPUs (AMD EPYC).", "Together these used 7.7 vCPU-hours.", "These runs were for 4 cuts of its faces together."]}}